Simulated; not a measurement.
{"property": "hyperfine couplings of a paramagnetic defect, as ESR and ENDOR would see them", "host": "monoclinic HfO₂", "formula": "HfO2", "defect": "Si on a site of Hf next to an interstitial H", "symbol": "Si_Hf–H_i", "charge": 0, "spin_S": "1/2", "method": "Every coupling is calculated by DFT, and not measured, in the plane-wave PAW program VASP 6.6.1 (a patched build), with the tensors as in Szász, Hornos, Marsman and Gali (Phys. Rev. B 88, 075202). Each is under its method's name: the screened hybrid HSE06; DD-PBE0, an unscreened hybrid with a share of 1/ε∞ = 0.22 of exact exchange (with ε∞ from r²SCAN in our DFT code); the meta-GGA r²SCAN; or the GGA PBEsol. With less exact exchange a trapped carrier tends to spread further. The cell has 144 sites, on r²SCAN's lattice from our DFT code, with the Γ point alone, a cutoff of 400 eV and the PAW files H, Hf_sv, O and Si_GW. The starting structure and the spin came from an earlier search over sites, shapes and spins, in r²SCAN and HSE06 in our DFT code. HSE06 relaxed it at that spin, aiming at forces under 0.05 eV/Å. Each method was then made self-consistent at that one structure and spin, from HSE06's orbitals. The contact term includes VASP's perturbative term for the core's polarisation at O, which VASP finds with a GGA's potential in every method. It leaves out the frozen core's polarisation at Hf and Si. No quadrupole coupling is given for Hf, as the field gradient there depends too much on the PAW file or on spin–orbit coupling. The calculation is scalar-relativistic, with no spin–orbit coupling, and so has no g shift and no orbital term. It has no vibrations either. Nuclear spins, moments and abundances are from EasySpin's table, after Stone (IAEA INDC(NDS)-0658 and 0650).", "lab_check": "For nuclei other than transition-metal guests' own, the method passed its check against 73 measured couplings of 45 centres: HSE06's median error in a coupling's size was 7%, with 65 within 30%. DD-PBE0's was 7%, r²SCAN's 10% and PBEsol's 19%. HSE06's median error in 16 measured quadrupole couplings' sizes was 8%, and 58 of 71 centres had the point group of their source's model. Signs weren't checked, and many of the measured values were read from abstracts or from others' tables. Another 8 measured centres have no finished calculation.", "known_error": "In tests in HSE06 on a few centres, the largest coupling of the atom with the most spin changed by up to 7% in a cell twice as large (5 centres, in SiC, AlN, Si₃N₄ and HfO₂), by up to 3% with a higher cutoff and finer grids (9 centres), and by under 1% when relaxed further (10). In the first two of those tests, weaker couplings changed by up to 11% and 6%. All of those were at the Γ point. For five more centres in smaller cells of InGaZnO₄, In₂O₃ and ZnO, three of them at a mean-value point, the higher cutoff and finer grids changed none by over 4%. In narrower gaps the spin reaches further, and the errors are larger: for Se⁺ in Si, in PBEsol, 512 sites on a mesh changed the nearest Si's coupling by about 20%, and a weaker one by over a factor of two. Each PAW file was tested on a few small radicals or free ions, against all-electron X2C in PySCF in the same functional, with the coupling's operator by our own code. Each isotope below has VASP's error in a for the worst test with s-like spin, and for the worst with pure p or d spin, whose a comes from polarisation alone, where there was such a test. Those errors are percentages of the all-electron HSE06 value, and a positive one lies on the side away from zero. With p or d spin, much of r²SCAN's and PBEsol's difference from HSE06 in a is this error in the core's treatment, so b and the atoms' spins compare the functionals more fairly. The field gradients weren't tested in that way. Quadrupole couplings of B, Zn, Ga, Ge and In may be somewhat off. Searching 61 defects again, with three times the random moves, found a lower state at 7 of their 183 stable charges (4%).", "definitions": "Couplings are for H = S·A·I, with the state's whole spin S, and include the sign of the isotope's magnetic moment. The isotropic part a is the contact term. The axial part b is half of the dipolar principal value of largest size, so an axial tensor has a + 2b along its axis and a − b across it. At g = 2, 28.0 MHz splits a line by 1 mT. Vzz is the electric field gradient's principal value of largest size, and η is |Vxx − Vyy|/|Vzz|. In the methods other than HSE06, b and Vzz are from the principal values whose axes lie nearest to HSE06's. An atom's spin is the net spin, in electrons, of all the space that is nearer to it than to any other atom, so a vacancy's is shared among its neighbours. The parts by angular momentum are those within its PAW sphere, which misses much of a diffuse orbital and can take in some of a neighbour's. Places are in Å from the defect's middle. They and the axes are in the Cartesian frame of the primitive cell below. A small v is a vacancy.", "notes": ["In the search this charge was never the lowest, at any Fermi level in the gap, so it would be seen only out of equilibrium, as after light or irradiation."], "structure_in_HSE06": {"in_words": "One Si lies 0.76 Å from a 7-fold site of Hf, with 3 O at 1.64 to 1.67 Å and 1 H at 1.90 Å. One H lies between the sites, with 1 O at 1.00 Å. Those two atoms are 1.90 Å apart.", "atoms_as_element_x_y_z_spin": ["Si 0.50 -0.58 0.56 0.38", "H -0.50 0.58 -0.56 0.23", "O -0.90 1.23 -1.21 0.09", "O 1.02 -1.83 -0.37 0.05", "O 0.68 -1.02 2.13 0.03", "O 1.65 0.62 0.56 0.07", "O -1.35 1.36 1.52 0.03", "O -1.38 -1.45 -1.50 0.02", "O -1.74 -1.50 1.36 0.04", "Hf -2.42 2.29 -0.11 0.00", "Hf -1.98 0.09 -2.78 0.00", "Hf 2.42 0.16 2.54 0.00", "Hf 0.28 2.73 -2.36 0.00"]}, "spin_on_all_atoms_by_element": {"HSE06": {"H": 0.23, "Hf": 0.03, "O": 0.36, "Si": 0.38}, "DD-PBE0": {"H": 0.23, "Hf": 0.03, "O": 0.36, "Si": 0.38}, "r²SCAN": {"H": 0.23, "Hf": 0.03, "O": 0.36, "Si": 0.38}, "PBEsol": {"H": 0.22, "Hf": 0.04, "O": 0.39, "Si": 0.35}}, "isotopes": {"²⁹Si": {"I": "1/2", "γ/2π_MHz/T": -8.465, "natural_abundance_percent": 4.6832, "tests_on_radicals": {"with s-like spin": {"all_electron_a_in_HSE06_MHz": -416, "VASP's_error_percent": {"HSE06": 1, "r²SCAN": -5, "PBEsol": 2}}, "with pure p spin": {"all_electron_a_in_HSE06_MHz": -145, "VASP's_error_percent": {"HSE06": 3, "r²SCAN": -15, "PBEsol": 8}}, "VASP's_error_in_b_in_HSE06_percent": -1}}, "¹H": {"I": "1/2", "γ/2π_MHz/T": 42.577, "natural_abundance_percent": 99.9885, "tests_on_radicals": {"with s-like spin": {"all_electron_a_in_HSE06_MHz": 1440, "VASP's_error_percent": {"HSE06": 0, "r²SCAN": 1, "PBEsol": 0}}}}, "¹⁷O": {"I": "5/2", "γ/2π_MHz/T": -5.774, "Q_barn": -0.0256, "natural_abundance_percent": 0.038, "tests_on_radicals": {"with s-like spin": {"all_electron_a_in_HSE06_MHz": -275, "VASP's_error_percent": {"HSE06": 3, "r²SCAN": 15, "PBEsol": 6}}, "with pure p spin": {"all_electron_a_in_HSE06_MHz": -58.8, "VASP's_error_percent": {"HSE06": 5, "r²SCAN": 69, "PBEsol": 19}}, "VASP's_error_in_b_in_HSE06_percent": 2}}, "¹⁷⁷Hf": {"I": "7/2", "γ/2π_MHz/T": 1.728, "Q_barn": 3.37, "natural_abundance_percent": 18.6, "tests_on_radicals": {"with pure d spin": "none", "with s-like spin": {"all_electron_a_in_HSE06_MHz": 511, "VASP's_error_percent": {"HSE06": 10, "r²SCAN": 10, "PBEsol": 12}}, "VASP's_error_in_b_in_HSE06_percent": -7}}}, "about_the_shells": "No symmetry was imposed on the runs. The approximate point group has those of the crystal's operations that keep the nearby atoms within 0.07 Å (0.2 Å in a flexible network, if its bonds match), and the main spins and their couplings within 15%, in HSE06 or on a mesh if one was run. Spins and tensors are averaged over it, since the supercell and its k-point often have less symmetry than the defect. Where they split like nuclei by more than that, the group found is too low. A shell is the nuclei of one element that lie about as far from the defect's middle and whose principal values match within about 5% of the largest, by symmetry or by chance. Its values are their mean, and its place, neighbours and axis are those of one of them. Only the defect's own atoms, those with the most spin and the most strongly coupled are given, and none that lies nearly as close to the defect's image in the next cell. The values are for one frozen structure, whose spin can be gathered on fewer atoms than ESR finds. A real centre that hops or tunnels between like distortions shows their average, and one on another of the host's sites may differ.", "approximate_point_group": "C1", "shells": [{"nucleus": "²⁹Si", "count": 1, "role": "the defect's own and the one with the most spin in HSE06", "place_Å": "0.50 -0.58 0.56", "neighbours": "3 O at 1.64 to 1.67 Å", "spin_on_each_atom": {"HSE06": 0.382, "DD-PBE0": 0.379, "r²SCAN": 0.379, "PBEsol": 0.354}, "spin_in_its_sphere_in_HSE06": {"s": 0.12, "p": 0.159, "d": 0.018}, "isotropic_a_MHz": {"HSE06": -1104, "DD-PBE0": -1099, "r²SCAN": -1100, "PBEsol": -1027}, "axial_b_MHz": {"HSE06": -56.2, "DD-PBE0": -55.8, "r²SCAN": -55.3, "PBEsol": -50.4}, "principal_values_in_HSE06_MHz": [-1216, -1049, -1047], "axis_of_b_in_HSE06": "0.85 -0.38 0.37"}, {"nucleus": "¹H", "count": 1, "role": "the defect's own", "place_Å": "-0.50 0.58 -0.56", "from_the_nearest_atom_with_the_most_spin_Å": 1.9, "neighbours": "1 O at 1.00 Å", "spin_on_each_atom": {"HSE06": 0.231, "DD-PBE0": 0.23, "r²SCAN": 0.229, "PBEsol": 0.219}, "spin_in_its_sphere_in_HSE06": {"s": 0.003, "p": 0.022}, "isotropic_a_MHz": {"HSE06": -0.75, "DD-PBE0": 1.26, "r²SCAN": 9.94, "PBEsol": 21.9}, "axial_b_MHz": {"HSE06": 37.8, "DD-PBE0": 37.5, "r²SCAN": 38.4, "PBEsol": 33.6}, "principal_values_in_HSE06_MHz": [74.9, -39.2, -37.9], "axis_of_b_in_HSE06": "-0.37 0.68 -0.63"}, {"nucleus": "¹⁷O", "count": 1, "place_Å": "-0.90 1.23 -1.21", "from_the_nearest_atom_with_the_most_spin_Å": 2.89, "neighbours": "1 H at 1.00 Å and 3 Hf at 2.16 to 2.23 Å", "spin_on_each_atom": {"HSE06": 0.086, "DD-PBE0": 0.086, "r²SCAN": 0.087, "PBEsol": 0.08}, "spin_in_its_sphere_in_HSE06": {"s": 0.008, "p": 0.073}, "isotropic_a_MHz": {"HSE06": -70.3, "DD-PBE0": -69.5, "r²SCAN": -72.6, "PBEsol": -64.6}, "core's_part_of_a_in_HSE06_MHz": 12.0, "axial_b_MHz": {"HSE06": -15.4, "DD-PBE0": -15.4, "r²SCAN": -15.6, "PBEsol": -14.1}, "principal_values_in_HSE06_MHz": [-101, -54.9, -54.7], "axis_of_b_in_HSE06": "-0.45 0.64 -0.63", "quadrupole_coupling_eQVzz/h_MHz": {"HSE06": -5.5, "DD-PBE0": -5.49, "r²SCAN": -5.5, "PBEsol": -5.08}, "η_in_HSE06": 0.03}, {"nucleus": "¹⁷O", "count": 1, "place_Å": "1.65 0.62 0.56", "from_the_nearest_atom_with_the_most_spin_Å": 1.67, "neighbours": "1 Si at 1.67 Å and 2 Hf at 2.13 to 2.18 Å", "spin_on_each_atom": {"HSE06": 0.074, "DD-PBE0": 0.075, "r²SCAN": 0.074, "PBEsol": 0.077}, "spin_in_its_sphere_in_HSE06": {"s": 0.007, "p": 0.06}, "isotropic_a_MHz": {"HSE06": -56.7, "DD-PBE0": -56.1, "r²SCAN": -59.0, "PBEsol": -51.3}, "core's_part_of_a_in_HSE06_MHz": 9.81, "axial_b_MHz": {"HSE06": -13.0, "DD-PBE0": -13.0, "r²SCAN": -13.1, "PBEsol": -12.7}, "principal_values_in_HSE06_MHz": [-82.7, -44.1, -43.3], "axis_of_b_in_HSE06": "0.94 0.13 0.32", "quadrupole_coupling_eQVzz/h_MHz": {"HSE06": -3.03, "DD-PBE0": -3.01, "r²SCAN": -2.85, "PBEsol": -2.74}, "η_in_HSE06": 0.65}, {"nucleus": "¹⁷O", "count": 1, "place_Å": "1.02 -1.83 -0.37", "from_the_nearest_atom_with_the_most_spin_Å": 1.64, "neighbours": "1 Si at 1.64 Å and 2 Hf at 2.11 to 2.21 Å", "spin_on_each_atom": {"HSE06": 0.049, "DD-PBE0": 0.049, "r²SCAN": 0.048, "PBEsol": 0.049}, "spin_in_its_sphere_in_HSE06": {"s": 0.005, "p": 0.036}, "isotropic_a_MHz": {"HSE06": -44.2, "DD-PBE0": -43.9, "r²SCAN": -45.6, "PBEsol": -41.3}, "core's_part_of_a_in_HSE06_MHz": 5.8, "axial_b_MHz": {"HSE06": -8.55, "DD-PBE0": -8.56, "r²SCAN": -8.52, "PBEsol": -8.13}, "principal_values_in_HSE06_MHz": [-61.3, -36.2, -35.1], "axis_of_b_in_HSE06": "-0.63 0.76 0.13", "quadrupole_coupling_eQVzz/h_MHz": {"HSE06": -3.21, "DD-PBE0": -3.19, "r²SCAN": -3.03, "PBEsol": -2.96}, "η_in_HSE06": 0.65}, {"nucleus": "¹⁷O", "count": 1, "place_Å": "-1.74 -1.50 1.36", "from_the_nearest_atom_with_the_most_spin_Å": 2.55, "neighbours": "3 Hf at 2.10 to 2.18 Å", "spin_on_each_atom": {"HSE06": 0.039, "DD-PBE0": 0.04, "r²SCAN": 0.038, "PBEsol": 0.041}, "spin_in_its_sphere_in_HSE06": {"s": 0.003, "p": 0.023}, "isotropic_a_MHz": {"HSE06": -24.1, "DD-PBE0": -23.9, "r²SCAN": -26.6, "PBEsol": -21.0}, "core's_part_of_a_in_HSE06_MHz": 3.67, "axial_b_MHz": {"HSE06": -5.09, "DD-PBE0": -5.11, "r²SCAN": -5.01, "PBEsol": -4.89}, "principal_values_in_HSE06_MHz": [-34.3, -19.1, -19.0], "axis_of_b_in_HSE06": "0.63 0.52 -0.57", "quadrupole_coupling_eQVzz/h_MHz": {"HSE06": 0.97, "DD-PBE0": 0.96, "r²SCAN": 0.94, "PBEsol": 0.89}, "η_in_HSE06": 0.63}, {"nucleus": "¹⁷O", "count": 1, "place_Å": "-1.35 1.36 1.52", "from_the_nearest_atom_with_the_most_spin_Å": 2.85, "neighbours": "3 Hf at 2.06 to 2.16 Å", "spin_on_each_atom": {"HSE06": 0.025, "DD-PBE0": 0.025, "r²SCAN": 0.025, "PBEsol": 0.028}, "spin_in_its_sphere_in_HSE06": {"s": 0.002, "p": 0.014}, "isotropic_a_MHz": {"HSE06": -20.1, "DD-PBE0": -20.0, "r²SCAN": -21.8, "PBEsol": -18.5}, "core's_part_of_a_in_HSE06_MHz": 2.03, "axial_b_MHz": {"HSE06": -3.14, "DD-PBE0": -3.18, "r²SCAN": -3.19, "PBEsol": -3.19}, "principal_values_in_HSE06_MHz": [-26.4, -17.0, -16.9], "axis_of_b_in_HSE06": "-0.55 0.70 0.45", "quadrupole_coupling_eQVzz/h_MHz": {"HSE06": -0.88, "DD-PBE0": -0.9, "r²SCAN": -0.98, "PBEsol": -1.01}, "η_in_HSE06": 0.69}, {"nucleus": "¹⁷⁷Hf", "count": 1, "place_Å": "2.79 -2.95 -0.15", "from_the_nearest_atom_with_the_most_spin_Å": 3.37, "neighbours": "7 O at 2.04 to 2.24 Å", "spin_on_each_atom": {"HSE06": 0.006, "DD-PBE0": 0.006, "r²SCAN": 0.007, "PBEsol": 0.008}, "spin_in_its_sphere_in_HSE06": {"d": 0.006}, "isotropic_a_MHz": {"HSE06": 11.6, "DD-PBE0": 11.7, "r²SCAN": 11.6, "PBEsol": 12.3}, "axial_b_MHz": {"HSE06": 0.9, "DD-PBE0": 0.91, "r²SCAN": 0.83, "PBEsol": 0.94}, "principal_values_in_HSE06_MHz": [13.3, 10.7, 10.6], "axis_of_b_in_HSE06": "0.85 -0.51 0.10"}], "agreement_between_methods": {"about": "Each is against HSE06. The overlap is 1 − Σ|s − s′|/Σ(|s| + |s′|) over all atoms, and is 1 where their spins are the same. The counts and the mean are over the shells above that have a principal value of 5 MHz or more in HSE06, and the mean is of the changes' sizes, in the principal value whose axis lies nearest to that of HSE06's largest. DD-PBE0 has nearly HSE06's share of exact exchange in this host, so their agreement is little test.", "DD-PBE0": {"overlap_of_the_atoms'_spins": 1.0, "shells_with_the_same_sign_of_a": "7 of 8", "same_strongest_shell": true, "mean_change_in_the_largest_principal_value_percent": 1}, "r²SCAN": {"overlap_of_the_atoms'_spins": 0.99, "shells_with_the_same_sign_of_a": "7 of 8", "same_strongest_shell": true, "mean_change_in_the_largest_principal_value_percent": 5}, "PBEsol": {"overlap_of_the_atoms'_spins": 0.95, "shells_with_the_same_sign_of_a": "7 of 8", "same_strongest_shell": true, "mean_change_in_the_largest_principal_value_percent": 9}}, "host_crystal": {"space_group": "P2_1/c", "primitive_cell_Å": ["5.1136 0.0000 -0.0068", "0.0000 5.1816 0.0000", "-0.8647 0.0000 5.2237"], "supercell_matrix": [[-1, 2, -1], [1, 2, 1], [2, -1, -1]], "nearest_image_Å": 12.4}, "run_times": ["a rough start in PBEsol or PBEsol+U, an HSE06 relaxation, and the couplings in HSE06 and then in the three other methods, in VASP (145 atoms): 6,929 s on 16 vCPUs (AMD EPYC)."]}